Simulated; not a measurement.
{"material": "amorphous Zn₅₂Ga₄₈ oxide", "family": "amorphous oxide semiconductors", "design": {"base": "Zn", "second": "Ga", "second_percent": 48, "third": null, "third_percent": 0, "fourth": null, "fourth_percent": 0}, "nominal_atomic_percent": {"Ga": 21.43, "O": 55.36, "Zn": 23.21}, "method": "One cell of this glass, which learned potentials quenched from the melt and DFT then relaxed. One cell's values scatter about the glass's. Springs kept the hot anions from pairing. So fast a quench leaves more disorder than a real glass has, and the composition may really crystallise or unmix. VASP then calculated the cells in r²SCAN+rVV10 at one k-point, without spin. A cell counts as relaxed if no force is over 0.15 eV/Å. A learned potential proposes how the ions follow a strain or a field, and directions in which it slides are pinned. That can leave one cell's modulus a fifth too high. The moduli are Voigt's averages, an upper bound. Neighbours are counted within 1.32 times the cation's usual distance to its three nearest anions, and their means are over the cations. The mean bond length averages each kind of bond's median. The formation energy is from the elements' crystals and molecules, whose runs had their own cutoff and k-meshes, with no correction. The electrons' responses are plain r²SCAN's. ε∞ is from our DFT code, by perturbation theory on a 3×3×3 mesh, with the cells as VASP had relaxed them. The ions' part of κ is VASP's, with Born charges from a finite field at one k-point. The spectrum is VASP's, of independent electrons on a 3×3×3 mesh, with the empty bands raised by HSE06's shift. Tauc's line is fitted where α is 30,000 to 200,000 per cm, and no gap is given where it ends well below the cells' lowest transitions. The index is at 633 nm, from our DFT code's ε∞, with that spectrum's dispersion.", "check_against_measurements": {"summary": "Against measurements on dense films and bulk glasses of oxides and oxynitrides, this method's mean error, and its root-mean-square error in a change, were: density 1% low and 5% (45 cases); Young's modulus 18% low and 21% (29 cases); index 1% high and 3% (34 cases); dielectric constant κ 3% low and 37% (76 cases); Tauc gap 13% low and 23% (31 cases, and 1 with no value). Over amorphous materials of all sorts, they were 1% high and 2% for 50 bond lengths, and 1% high and 13% for 53 coordination numbers. No formation energy or thermal conductivity was compared. Those cases had ε∞ from VASP's finite field at one k-point, so the index and κ with our DFT code's ε∞ haven't been compared with measurements.", "properties": {"density": {"bar": "met", "least_change_taken_as_resolved": "12%"}, "Young's modulus": {"bar": "missed, with an error in a change of 21% (23% among films), against a bar of 11% and 64% for predicting no change", "least_change_taken_as_resolved": "26%"}, "refractive index": {"bar": "missed, with an error in a change of 4.1% among films, against a bar of 3.5% and 19% for predicting no change", "least_change_taken_as_resolved": "7%"}, "dielectric constant κ": {"bar": "missed, with an error in a change of 37% (45% among films), against a bar of 15% and 90% for predicting no change", "least_change_taken_as_resolved": "57%"}, "mean bond length": {"bar": "missed, with an error in a change of 2.7% among films, against a bar of 2% and 22% for predicting no change", "least_change_taken_as_resolved": "4%"}, "mean coordination number": {"bar": "missed, with an error in a change of 13% (15% among films), against a bar of 10% and 69% for predicting no change", "least_change_taken_as_resolved": "17%"}}}, "atoms_in_the_cell": {"Ga": 22, "O": 56, "Zn": 23}, "density_g_per_cm3": 5.118, "youngs_modulus_gpa": 72.687, "mean_coordination": 4.178, "mean_bond_length_angstrom": 1.915, "formation_energy_ev_per_atom": -1.78, "static_dielectric_constant": 12.059, "refractive_index": 1.947, "bulk_modulus_gpa": 71.471, "shear_modulus_gpa": 27.316, "electronic_dielectric_constant": 3.652, "hse06_gap_between_levels_at_gamma_ev": 3.067, "failures": [], "structure_from_the_learned_potential": {"cubic_cell_side_angstrom": 10.898, "positions_angstrom": {"Ga": [[4.27, 0.11, 5.713], [0.093, 5.271, 1.16], [3.845, 2.383, 3.749], [8.31, 5.148, 0.212], [2.157, 6.692, 6.62], [5.684, 1.539, 1.003], [7.912, 0.575, 6.994], [5.284, 6.572, 6.803], [5.606, 0.528, 8.825], [9.896, 6.564, 6.102], [10.609, 10.548, 2.203], [3.121, 5.225, 0.639], [10.544, 1.133, 8.524], [0.567, 7.161, 3.535], [6.499, 6.992, 1.342], [8.286, 10.605, 10.639], [1.761, 7.15, 9.215], [3.39, 2.65, 9.805], [7.344, 6.131, 4.325], [1.401, 2.321, 1.382], [5.056, 9.589, 0.408], [9.162, 1.324, 4.427]], "O": [[9.366, 4.306, 1.688], [10.314, 8.61, 3.464], [7.902, 1.773, 3.159], [4.064, 4.308, 10.266], [1.528, 4.132, 0.813], [10.581, 0.176, 4.07], [7.229, 7.433, 2.994], [2.308, 7.684, 3.122], [7.972, 10.332, 4.588], [4.921, 1.63, 10.194], [1.088, 0.023, 8.673], [3.731, 6.626, 5.646], [2.488, 0.645, 5.63], [0.355, 8.248, 9.454], [10.616, 2.86, 8.053], [3.12, 2.576, 8.012], [3.85, 5.338, 2.285], [9.565, 5.155, 7.145], [4.281, 10.844, 7.634], [9.705, 0.129, 7.148], [4.806, 9.456, 4.934], [10.836, 7.11, 1.472], [9.178, 5.956, 4.464], [10.123, 5.435, 10.333], [4.959, 2.631, 2.265], [6.673, 7.117, 5.722], [3.598, 9.75, 10.218], [5.05, 7.885, 0.917], [1.104, 9.925, 1.201], [5.523, 7.701, 8.262], [0.77, 6.793, 5.434], [6.947, 1.6, 8.216], [9.361, 1.057, 9.913], [8.753, 9.146, 9.499], [10.659, 1.525, 1.69], [10.434, 2.779, 4.712], [2.393, 6.784, 10.891], [5.088, 1.573, 4.902], [1.554, 5.665, 8.085], [6.836, 10.023, 7.139], [9.553, 8.282, 6.578], [2.197, 1.67, 10.784], [6.409, 10.176, 10.042], [8.193, 7.071, 0.477], [2.556, 8.067, 7.792], [8.825, 10.066, 1.517], [3.286, 3.762, 4.874], [5.153, 4.88, 7.486], [6.538, 5.187, 0.992], [0.76, 5.297, 3.136], [7.454, 1.597, 0.483], [5.611, 10.736, 1.773], [8.147, 2.059, 5.854], [7.593, 4.296, 9.625], [6.535, 4.511, 4.111], [2.234, 1.942, 2.988]], "Zn": [[1.778, 8.138, 1.256], [5.557, 4.463, 2.443], [2.375, 0.856, 7.551], [10.023, 4.367, 3.698], [5.75, 4.623, 9.311], [7.121, 8.702, 8.586], [6.706, 2.658, 4.579], [1.863, 10.625, 10.451], [9.818, 7.582, 10.444], [8.914, 2.354, 1.551], [1.138, 1.489, 4.54], [2.635, 5.164, 3.739], [3.656, 8.164, 4.284], [10.271, 9.265, 8.118], [8.991, 7.981, 2.19], [6.692, 9.063, 5.439], [10.769, 4.721, 8.639], [9.608, 3.362, 6.474], [7.99, 2.457, 9.608], [4.073, 8.984, 8.474], [7.274, 10.697, 2.812], [3.835, 3.744, 6.696], [9.716, 9.476, 5.096]]}}, "structure_relaxed_by_dft": {"cubic_cell_side_angstrom": 10.847, "positions_angstrom": {"Ga": [[4.245, 0.073, 5.686], [0.127, 5.263, 1.152], [3.811, 2.331, 3.714], [8.291, 5.145, 0.188], [2.169, 6.66, 6.551], [5.636, 1.512, 0.99], [7.84, 0.58, 6.901], [5.28, 6.497, 6.779], [5.597, 0.471, 8.758], [9.854, 6.577, 6.074], [10.551, 10.457, 2.251], [3.138, 5.166, 0.659], [10.476, 1.153, 8.448], [0.561, 7.177, 3.48], [6.433, 6.952, 1.319], [8.244, 10.565, 10.611], [1.794, 7.101, 9.161], [3.355, 2.605, 9.736], [7.321, 6.117, 4.307], [1.363, 2.267, 1.35], [4.994, 9.534, 0.436], [9.132, 1.392, 4.411]], "O": [[9.325, 4.302, 1.673], [10.25, 8.644, 3.456], [7.843, 1.781, 3.145], [4.064, 4.248, 10.217], [1.537, 4.084, 0.807], [10.535, 0.217, 4.097], [7.167, 7.413, 2.977], [2.306, 7.694, 3.08], [7.909, 10.337, 4.661], [4.857, 1.547, 10.139], [1.018, 10.798, 8.572], [3.75, 6.558, 5.574], [2.458, 0.587, 5.579], [0.43, 8.238, 9.466], [10.619, 2.874, 7.976], [3.081, 2.531, 7.944], [3.863, 5.338, 2.306], [9.497, 5.186, 7.139], [4.228, 10.755, 7.601], [9.644, 0.167, 7.049], [4.827, 9.385, 4.895], [10.762, 7.108, 1.48], [9.162, 5.971, 4.417], [10.106, 5.455, 10.276], [4.918, 2.622, 2.239], [6.701, 7.072, 5.747], [3.522, 9.635, 10.195], [4.945, 7.834, 0.988], [1.095, 9.885, 1.208], [5.527, 7.597, 8.272], [0.769, 6.809, 5.386], [6.896, 1.606, 8.161], [9.317, 1.066, 9.852], [8.768, 9.127, 9.46], [10.567, 1.5, 1.699], [10.407, 2.824, 4.704], [2.383, 6.708, 0.001], [5.059, 1.555, 4.893], [1.58, 5.62, 8.018], [6.755, 9.982, 7.187], [9.516, 8.287, 6.595], [2.099, 1.634, 10.653], [6.373, 10.078, 10.027], [8.121, 7.068, 0.444], [2.572, 8.033, 7.723], [8.745, 10.015, 1.545], [3.213, 3.693, 4.841], [5.153, 4.795, 7.436], [6.5, 5.141, 0.947], [0.783, 5.298, 3.107], [7.402, 1.585, 0.463], [5.552, 10.678, 1.81], [8.098, 2.126, 5.832], [7.596, 4.293, 9.538], [6.489, 4.509, 4.12], [2.224, 1.85, 2.933]], "Zn": [[1.854, 8.135, 1.206], [5.559, 4.431, 2.434], [2.34, 0.809, 7.501], [9.995, 4.375, 3.657], [5.736, 4.584, 9.273], [7.136, 8.614, 8.584], [6.647, 2.661, 4.578], [1.787, 10.529, 10.364], [9.797, 7.59, 10.42], [8.847, 2.359, 1.534], [1.144, 1.53, 4.53], [2.637, 5.159, 3.752], [3.701, 8.105, 4.193], [10.319, 9.261, 8.103], [8.924, 7.964, 2.186], [6.684, 9.004, 5.476], [10.743, 4.71, 8.6], [9.525, 3.406, 6.457], [7.948, 2.453, 9.543], [4.089, 8.906, 8.455], [7.207, 10.661, 2.862], [3.82, 3.684, 6.64], [9.709, 9.511, 5.136]]}}, "run_times": ["r²SCAN response to a field in our DFT code, 4 runs (101 to 103 atoms): 26 to 33 s each on one H100."]}